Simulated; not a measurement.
{"formula": "PdAg4Sn", "space_group": "C2/m", "property": "band gap", "method": {"name": "HSE06, without phonons or spin–orbit coupling", "program": "dft", "known_error": "In our tests HSE06 closed several narrow gaps, of up to 0.3 eV, and an optical one of 0.75 eV. A zero can also be false where the real crystal has a lower symmetry."}, "structure": {"cell": {"a": 9.213, "b": 4.352, "c": 5.599, "beta": 109.16}, "sites": [["Pd", "2a", 0, 0, 0], ["Ag", "4i", 0.3305, 0, 0.1625], ["Ag", "4i", 0.3351, 0, 0.6733], ["Sn", "2c", 0, 0, 0.5]], "relaxed_in": "r²SCAN", "starting_structure": "a calculated one from the Alexandria database"}, "values": {"band_gap_eV": 0.0, "band_gap_with_spin_orbit_eV": null}, "ground_state": {"method": "r²SCAN", "program": "dft", "energy_above_hull_meV_per_atom": 98, "band_gap_eV": 0.0, "band_gap_with_spin_orbit_eV": 0.0, "magnetic_order": "none"}, "notes_on_the_results": {"notes": ["HSE06 with spin–orbit coupling wasn't run, since so plain a metal would have no gap with it either."]}, "run_times": {"this_property": ["HSE06 single point with band energies (6 atoms, 135 k-points, bands at 9 k-points): 12 s on 16 vCPUs (AMD EPYC)."]}}